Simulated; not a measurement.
{"formula": "Ba2SnTe4", "space_group": "P2_1/c", "property": "spin–orbit splittings at the band edges", "method": {"name": "r²SCAN with spin–orbit coupling", "program": "dft", "known_error": "In our tests on 11 semiconductors with no atom heavier than tellurium, r²SCAN's split-off energies were typically 5% under the measured ones (in Carrier and Wei, arXiv:cond-mat/0403409), while its gaps are usually too narrow, and its spin splittings have had only one test against measurement (Sakano et al., arXiv:1205.3005)."}, "notes": ["The bands, and so the gap, were made self-consistent with spin–orbit coupling, with no atom moved.", "The crystal has an inversion, which with time reversal keeps every level twofold, so no band's spins are split.", "The remaining notes are on the crystal's structure and ground state.", "Without spin–orbit coupling, a narrow gap in r²SCAN+rVV10 of a compound of Sb, Te, Hg or Tl can be too wide as well as too narrow.", "With spin–orbit coupling a gap in r²SCAN+rVV10 is usually too narrow, so it needn't be nearer the real one than the gap without."], "caution": "Some of these results are doubtful; see the notes after them.", "structure": {"cell": {"a": 8.98, "b": 10.096, "c": 13.217, "beta": 114.03}, "sites": [["Ba", "4e", 0.0365, 0.1361, 0.3393], ["Ba", "4e", 0.4067, 0.1199, 0.1549], ["Sn", "4e", 0.3091, 0.6813, 0.9909], ["Te", "4e", 0.0701, 0.6339, 0.4612], ["Te", "4e", 0.2522, 0.6246, 0.7738], ["Te", "4e", 0.2693, 0.0285, 0.6118], ["Te", "4e", 0.3997, 0.1869, 0.8893]], "relaxed_in": "r²SCAN+rVV10", "starting_structure": "a guess, made by putting other elements into another crystal's structure, and relaxing or resizing it with learned potentials"}, "values": {"r²SCAN_gap_without_the_coupling_eV": 1.07, "r²SCAN_gap_with_the_coupling_eV": 0.96, "valence_top_at": "Γ", "conduction_bottom_at": "Γ", "valence_spin_splitting_meV": 0, "valence_spin_splitting_coefficient_α_eV_Å": 0, "conduction_spin_splitting_meV": 0, "conduction_spin_splitting_coefficient_α_eV_Å": 0}, "ground_state": {"method": "r²SCAN+rVV10", "program": "dft", "energy_above_hull_meV_per_atom": 16, "magnetic_order": "none"}, "notes_on_the_results": {"notes": ["Without the coupling, the valence edge at Γ has three levels within 419 meV. With it, the second pair of levels there lies 274 meV lower than the first, and the third 508 meV lower. The closest fit to one threefold level has a split-off energy of 226 meV. That doesn't count as a value, since levels so far apart may be unrelated, and fit by chance.", "Without the coupling, the conduction edge isn't a threefold level that lies clear of the other bands, so it gets no split-off energy.", "The remaining notes are on the crystal's structure and ground state.", "An estimate puts this formula's other structure higher. It rests on a stored DFT result in the DFT code's r²SCAN, shifted by a fit to the scale of the DFT code's r²SCAN+rVV10. Only the shift depends on a structure that a learned potential relaxed.", "The ground state's band edges weren't searched for again with spin–orbit coupling, so its gap with that may be too wide."]}, "run_times": {"this_property": ["r²SCAN single point (28 atoms, 12 k-points): 26 s on 4 vCPUs (AMD EPYC).", "r²SCAN single point (28 atoms, 40 k-points): 21 s on 16 vCPUs (AMD EPYC).", "r²SCAN single point with band energies, 2 runs (28 atoms, 12 k-points): 11 s (bands at 5 k-points) and 34 s (bands at 38 k-points) on 16 vCPUs (AMD EPYC).", "r²SCAN+SOC single point with band energies (28 atoms, 12 k-points, with a search for the band edges over many further k-points): 50 s on 16 vCPUs (AMD EPYC).", "Together these used 33 vCPU-minutes."]}}